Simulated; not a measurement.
{"formula": "In4Ga2Bi3", "space_group": "P-1", "property": "orbital make-up of the electronic states", "method": {"name": "r²SCAN+rVV10, with Löwdin's projections of the states", "program": "our DFT code", "known_error": "In our tests on 61 crystals, our DFT code and VASP agreed within 0.05 eV on a centre and 1 point on a share nine times in ten, but another choice of orbitals often changes a share by 10 to 60% of itself, and typically moves a centre by 0.1 eV, or by 0.3 for an early metal's d and 0.7 for a metal's p."}, "notes": ["Our DFT code projects the states on free atoms' orbitals, made orthogonal by Löwdin's method, and our own script averages over energy, so counts and shares are approximate.", "A shell's centre is the mean energy of the middle 80% of its filled states, over all its element's atoms, and its marks are the means around their 10% and 90% points. Its count includes its share of the bonds, so a formally empty shell has one too.", "Energies are from the Fermi level, and states are counted down to −17 eV. A shell may have gaps between its marks, so its centre is a mean and needn't be a level. Weight in a distant band can pull a mark far out, and the centre too.", "Densities of states are of both spins, and are converged to about 5%, except beside narrow peaks and in dips. Those at the Fermi level are averaged over about 0.1 eV, so beside a steep edge they take in its tail.", "The rest of the states lies in shells that aren't named, such as most elements' outer s, or in no orbital, as between the atoms.", "These states are calculated without spin–orbit coupling, which would split Bi 6p and In 5p."], "values": {"filled_shells": {"In 5s": {"electrons_per_atom": 1.4, "centre_eV": -4.53, "lower_mark_eV": -7.7, "upper_mark_eV": -1.0}, "In 5p": {"electrons_per_atom": 1.6, "centre_eV": null, "lower_mark_eV": null, "upper_mark_eV": -0.7}, "Ga 4s": {"electrons_per_atom": 1.5, "centre_eV": -5.31, "lower_mark_eV": -8.5, "upper_mark_eV": -1.3}, "Ga 4p": {"electrons_per_atom": 1.8, "centre_eV": null, "lower_mark_eV": null, "upper_mark_eV": -0.8}, "Bi 6s": {"electrons_per_atom": 1.8, "centre_eV": -10.65, "lower_mark_eV": -12.3, "upper_mark_eV": -4.4}, "Bi 6p": {"electrons_per_atom": 3.0, "centre_eV": -2.93, "lower_mark_eV": -6.9, "upper_mark_eV": -0.7}}, "states_at_the_fermi_level_per_eV_per_atom": 0.36, "mean_states_per_eV_per_atom_in_ranges_from_the_fermi_level": {"−1.5 to 0 eV": 0.45, "−0.3 to 0 eV": 0.38, "0 to 0.3 eV": 0.4, "0 to 1.5 eV": 0.49}, "shares_at_the_fermi_level_percent": {"Bi 6p": 33, "In 5p": 28, "In 5s": 13, "Ga 4p": 13, "Ga 4s": 6, "Bi 6s": 4, "the rest": 3}, "states_at_the_fermi_level_per_eV_per_atom_of_its_element": {"In 5s": 0.11, "In 5p": 0.23, "Ga 4s": 0.097, "Ga 4p": 0.21, "Bi 6s": 0.042, "Bi 6p": 0.35}}, "structure": {"cell": {"a": 5.322, "b": 6.821, "c": 7.567, "alpha": 70.81, "beta": 70.34, "gamma": 90.07}, "sites": [["In", "2i", 0.2326, 0.3198, 0.542], ["In", "2i", 0.4483, 0.6724, 0.1053], ["Ga", "2i", 0.3553, 0.0125, 0.2973], ["Bi", "1a", 0, 0, 0], ["Bi", "2i", 0.1459, 0.7121, 0.7057]], "relaxed_in": "r²SCAN+rVV10", "starting_structure": "a calculated one from the Alexandria database"}, "ground_state": {"method": "r²SCAN+rVV10", "program": "our DFT code", "energy_above_hull_meV_per_atom": 116, "magnetic_order": "none"}, "notes_on_the_results": {"notes": ["Part of In 5p lies far down, among the s bands, which pull its lower mark down to −10.4 eV, and can pull its centre too, which comes out at −3.91 eV, so neither is given as a value.", "Part of Ga 4p lies far down, among the s bands, which pull its lower mark down to −10.5 eV, and can pull its centre too, which comes out at −3.83 eV, so neither is given as a value.", "Within 1.5 eV of the Fermi level the density of states, per eV and atom and averaged over about 0.1 eV, is highest (0.57) at +1.10 eV. Within 1.5 eV of the Fermi level it is lowest (0.35) at +0.05 eV."]}, "run_times": {"this_property": ["Our DFT code, r²SCAN+rVV10 single point with density of states (9 atoms, 252 k-points, 1,430-point k-mesh for the density of states): 75 s on 16 vCPUs (AMD EPYC)."]}}